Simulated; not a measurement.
{"formula": "Ba2BiO4", "space_group": "P1", "property": "point defect", "of": {"defect": "O vacancy", "site": ["O", "1a", 0.6593, 0.6765, 0.8617]}, "method": {"name": "r²SCAN supercell at one k-point, searched from several starting structures in PBEsol, corrected for its size, and set against HSE06's band edges", "program": "VASP 6.6.1, with our DFT code for the band edges and the permittivity, and pydefect 0.10.1 for the correction", "known_error": "Seven anion vacancies' levels were 0.6 eV from measured ones on average; formation energies were 0.5 eV off for Schottky and Frenkel pairs, nearly all in halides, and a like calculation of neutral oxygen vacancies was 0.8 eV off."}, "notes": ["Charges from +2 to −2 were calculated, in a supercell of 112 atoms whose images lie 12.4 Å apart. There, at one mean-value k-point, away from Γ, VASP relaxed 16 defect structures with PBEsol, and then, with r²SCAN, the best at each charge that the defect held. A relaxation stops, often at its first step in the second functional, once it is predicted to gain under 4 meV more in the first or 8 meV in the second, and that gain is counted. One that runs out of steps may have up to 50 meV left. The size correction (after Kumagai and Oba) uses a static permittivity of 20 to 31 by axis. Of three sites it is on the one that is lowest at a charge of 0, by 0.06 and 0.60 eV in PBEsol. Its other charges were started only there, and on another site its levels may differ. Of the 16 sites that O has, only three were calculated.", "O₂ is taken as no richer than at 1000 K and 1 bar, and all else is at 0 K."], "caution": "Some of these results are doubtful; see the notes after them.", "structure": {"cell": {"a": 6.223, "b": 6.202, "c": 14.113, "alpha": 102.58, "beta": 102.72, "gamma": 90.15}, "sites": [["Ba", "1a", 0, 0, 0], ["Ba", "1a", 0.0765, 0.5949, 0.2049], ["Ba", "1a", 0.2571, 0.7192, 0.4988], ["Ba", "1a", 0.3608, 0.33, 0.7046], ["Ba", "1a", 0.4715, 0.4784, 0.9981], ["Ba", "1a", 0.6008, 0.0655, 0.2035], ["Ba", "1a", 0.7262, 0.2461, 0.4979], ["Ba", "1a", 0.8286, 0.8477, 0.7054], ["Bi", "1a", 0.1631, 0.1576, 0.3516], ["Bi", "1a", 0.413, 0.9102, 0.8515], ["Bi", "1a", 0.6667, 0.6575, 0.3515], ["Bi", "1a", 0.916, 0.408, 0.8518], ["O", "1a", 0.0535, 0.4441, 0.023], ["O", "1a", 0.0491, 0.0437, 0.1922], ["O", "1a", 0.1678, 0.1463, 0.8376], ["O", "1a", 0.1688, 0.6629, 0.84], ["O", "1a", 0.2688, 0.275, 0.5112], ["O", "1a", 0.3658, 0.8406, 0.6916], ["O", "1a", 0.3941, 0.3863, 0.3307], ["O", "1a", 0.4061, 0.9184, 0.3534], ["O", "1a", 0.4531, -0.003, 0.0111], ["O", "1a", 0.63, 0.6256, 0.1806], ["O", "1a", 0.6601, 0.1586, 0.8648], ["O", "1a", 0.6593, 0.6765, 0.8617], ["O", "1a", 0.7124, 0.6956, 0.5205], ["O", "1a", 0.7844, 0.2838, 0.683], ["O", "1a", 0.9218, 0.398, 0.3492], ["O", "1a", 0.9362, 0.9281, 0.3752]], "relaxed_in": "r²SCAN", "starting_structure": "a guess, made by putting other elements into another crystal's structure, and relaxing or resizing it with learned potentials"}, "values": {"host_band_gap_eV": 0.66, "stable_charges": [0, -2], "further_charges_may_be_stable": true, "transition_levels": [{"charges": "0/-2", "above_valence_band_eV": 0.6, "below_conduction_band_eV": 0.06}], "formation_energy_with_fermi_level_at_valence_band_top_eV": {"0": 0.91, "-2": 2.12}, "formation_energy_with_fermi_level_in_mid_gap_eV": 0.91, "growth_for_these_energies": {"favours_the_defect": "most", "chemical_potentials_from_elements_at_0_K_eV": {"O": -1.3}, "in_equilibrium_with": ["solid BaO from the Materials Project", "solid Ba₃Bi₂O₆ (structure by analogy)"]}, "opposite_growth": {"chemical_potentials_from_elements_at_0_K_eV": {"O": -1.1}, "in_equilibrium_with": ["O₂ gas at 1000 K and 1 bar"], "adds_to_formation_energy_eV": 0.2}}, "ground_state": {"method": "r²SCAN", "program": "our DFT code", "energy_above_hull_meV_per_atom": 0, "magnetic_order": "none"}, "notes_on_the_results": {"notes": ["Aligned by the mean electrostatic potential, HSE06's valence-band top lies 0.31 eV below r²SCAN's, and its conduction-band bottom 0.11 eV above r²SCAN's, whose gap is 0.25 eV with the supercell's settings. These values leave out spin–orbit coupling, which narrows the ground state's gap by 0.06 eV. Unless it is said below, a deep level stays put while those edges move, so its depth changes by that edge's shift.", "The level (0/−2) is where those two charges cross, but the charge −1 may be stable between them, since its hole might trap itself in so polar a crystal, and no distortion that would trap it was calculated. The charge of 0 may not be stable at all, since the state at a charge of −1 may lie lower.", "At a charge of 0, its 2 nearest Bi (at first 2.12 to 2.31 Å away) move about 0.15 Å inwards. At a charge of −2, its 2 nearest Bi (at first 2.12 to 2.31 Å away) move about 0.2 Å inwards.", "These further numbers aren't settled. A state at a charge of −1 isn't counted, since a carrier might trap itself more deeply. If it is counted, then by r²SCAN's own states, at 0, −1 and −2, the metastable (−1/−2) lies 0.07 eV below the conduction-band bottom.", "A separate search, for the crystal's doping limits, found this defect lower, with a formation energy at the valence-band top of 3.14 eV at a charge of −4, though perhaps on another site. So a stable charge or a level may be missing or wrong here.", "The level (0/−2) lies inside r²SCAN's own conduction band, and would leave the gap if it moved with that edge to HSE06's. The level (0/−2) lies so near the conduction-band bottom that the charge −2 may not be stable.", "The remaining notes are on the crystal's structure and ground state.", "In r²SCAN, a gap as narrow as this crystal's is often half the real one, or less."]}, "run_times": {"this_property": ["Our DFT code, r²SCAN single point (28 atoms, 24 k-points): 12 s on 16 vCPUs (AMD EPYC).", "Our DFT code, HSE06 single point with band energies (28 atoms, 32 k-points, bands at 4 k-points): 8.2 min on 32 vCPUs (AMD EPYC).", "Our DFT code, r²SCAN single point with band energies (28 atoms, 50 k-points, bands at 4 k-points): 29 s on 16 vCPUs (AMD EPYC).", "Our DFT code, r²SCAN DFPT Γ-point phonons, permittivity and Born charges with their ground state (28 atoms, 50 k-points, 147-point k-mesh for the density and further k-points of its own for the field's response): 24 min on 16 vCPUs (AMD EPYC).", "pydefect, finite-size charge corrections, 13 runs: 2 to 3 s each on 4 vCPUs (AMD EPYC), summing to 30 s.", "Its runs, timed or not, include those on the perfect crystal, and any on an element, but not those behind its hull of competing phases."]}}